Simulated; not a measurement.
{"material": "amorphous Sb₁₃Te₈₇", "family": "selector and phase-change alloys", "design": {"base": "Te", "second": "Sb", "second_percent": 13, "third": null, "third_percent": 0, "fourth": null, "fourth_percent": 0}, "nominal_atomic_percent": {"Sb": 13.0, "Te": 87.0}, "method": "One cell of this glass. A learned potential (a NEP) made a melt of about 100 atoms at 1400 K. The DFT code then cooled it on r²SCAN+rVV10's own forces, from 1200 to 300 K at 14 K/ps under 0.3 GPa, at Γ, with large-core PAW datasets, a cutoff of 300 eV, a smearing of 0.15 eV, steps of 12 fs and a loose convergence of the electrons. It then relaxed the atoms and the volume at 0 K, with its usual datasets. One cell's values scatter about the glass's. The load was chosen to bring six trial glasses near their measured densities when a learned potential cooled them. So fast a quench leaves more disorder than a real glass has, and the composition may really crystallise or unmix. The DFT code calculated the cells in r²SCAN+rVV10 at Γ, without spin. A cell counts as relaxed if no force is over 0.15 eV/Å. A learned potential proposes how the ions follow a strain or a field, and directions in which it slides are pinned. That can leave one cell's modulus a fifth too high. The moduli are Voigt's averages, an upper bound. Neighbours are counted within 0.4 Å of the sum of their covalent radii but not across four-membered rings, and their means are over the atoms. The mean bond length averages each kind of bond's median. The formation energy is from the elements' crystals, in the same build and at the same cutoff but on their own k-meshes, with no correction. The electrons' responses are plain r²SCAN's. ε∞ and the Born charges are by perturbation theory, on a shifted 2×2×2 mesh. The spectrum is the DFT code's, of independent electrons on a 2×2×2 mesh, with the empty bands raised by HSE06's shift. Tauc's line is fitted where α is 100,000 to 400,000 per cm. The index is at 1550 nm, from that spectrum alone. The index leaves out the defects' absorption, below the Tauc gap or under 0.25 eV in r²SCAN. From that cut up to the foot of the range of Tauc's fit, or to 0.2 eV above the cut if that is higher, ε₂ is capped by a curve of Tauc's form, (1 − cut/E)², which is scaled to meet the spectrum there, so that ε₂ falls to zero with no step. That shape is a choice. The cut, and the share of ε₂ that the cap keeps, are the whole glass's. A nearly gapless cell's index can be a fifth from the others'. In plain r²SCAN this cell's gap is 0.59 eV at Γ, but 0.44 eV on the spectrum's mesh, so a gap at Γ overstates its band gap.", "check_against_measurements": "None of these values has been checked against measurements.", "atoms_in_the_cell": {"Sb": 12, "Te": 85}, "density_g_per_cm3": 5.727, "youngs_modulus_gpa": null, "mean_coordination": 2.412, "mean_bond_length_angstrom": 2.857, "formation_energy_ev_per_atom": 0.083, "static_dielectric_constant": 43.715, "refractive_index": 5.147, "tauc_gap_ev": 0.559, "bulk_modulus_gpa": null, "shear_modulus_gpa": null, "electronic_dielectric_constant": 20.477, "hse06_gap_between_levels_at_gamma_ev": 0.848, "failures": [], "structure_relaxed_by_dft": {"cubic_cell_side_angstrom": 15.281, "positions_angstrom": {"Sb": [[5.055, 5.993, 12.397], [14.434, 5.333, 4.969], [4.403, 13.464, 1.272], [1.264, 4.178, 14.393], [8.125, 2.609, 9.412], [5.288, 12.37, 12.143], [1.758, 8.528, 11.394], [7.951, 14.493, 3.128], [11.74, 2.048, 15.113], [13.618, 0.881, 8.022], [10.672, 5.288, 7.706], [4.066, 14.053, 6.046]], "Te": [[7.462, 10.61, 6.251], [2.871, 2.554, 12.173], [12.083, 5.478, 3.469], [3.414, 4.452, 5.142], [12.736, 5.251, 14.727], [10.77, 9.052, 9.561], [3.122, 0.481, 3.894], [12.693, 11.898, 12.793], [7.264, 6.229, 14.755], [8.015, 2.98, 0.415], [4.714, 11.293, 8.172], [12.111, 4.099, 11.18], [5.687, 1.673, 3.425], [13.781, 11.61, 3.79], [13.234, 6.784, 12.302], [9.986, 12.185, 3.272], [0.203, 12.047, 13.159], [8.635, 9.831, 3.765], [0.746, 9.463, 13.885], [12.402, 11.4, 0.289], [14.876, 5.653, 1.174], [2.245, 8.606, 4.253], [13.285, 7.879, 9.409], [14.967, 12.695, 6.418], [7.848, 8.045, 7.357], [3.418, 13.772, 13.862], [10.418, 6.764, 5.312], [15.004, 2.486, 2.511], [5.255, 2.146, 0.613], [9.923, 14.304, 6.459], [0.044, 15.136, 3.529], [9.086, 11.874, 12.585], [7.076, 11.066, 9.791], [4.722, 9.551, 3.478], [3.982, 10.642, 1.031], [13.944, 0.336, 12.264], [0.13, 14.12, 9.017], [3.072, 11.996, 10.383], [14.615, 2.607, 10.849], [0.894, 11.283, 2.29], [9.592, 5.832, 12.155], [2.383, 0.656, 8.366], [0.029, 9.793, 9.562], [5.966, 12.768, 4.166], [5.622, 15.032, 10.59], [7.849, 8.989, 14.919], [14.596, 8.02, 5.902], [5.74, 6.638, 6.17], [0.619, 1.848, 6.577], [10.886, 14.979, 1.31], [3.786, 7.243, 8.413], [10.748, 1.793, 10.015], [9.846, 14.476, 11.464], [10.002, 8.071, 1.364], [5.143, 6.216, 1.337], [10.493, 12.001, 7.981], [14.485, 1.377, 14.856], [9.552, 12.053, 0.17], [2.415, 2.882, 1.436], [12.454, 9.306, 4.737], [6.034, 8.656, 10.862], [7.2, 6.305, 3.381], [5.114, 9.589, 13.35], [8.937, 3.308, 6.736], [13.274, 4.218, 7.301], [6.353, 0.903, 6.46], [0.22, 13.699, 1.056], [2.997, 6.488, 14.369], [3.345, 4.874, 10.24], [1.857, 5.547, 7.111], [4.777, 2.741, 7.803], [8.528, 3.779, 2.976], [5.444, 3.202, 12.957], [11.615, 2.089, 2.646], [9.782, 8.732, 12.174], [7.098, 13.951, 0.464], [12.411, 8.599, 0.201], [2.233, 11.627, 6.159], [0.505, 5.938, 11.277], [7.502, 0.671, 12.411], [12.529, 14.945, 5.604], [7.697, 14.719, 8.613], [7.735, 5.415, 10.162], [12.145, 13.274, 9.77], [2.322, 6.08, 3.026]]}}, "notes_on_the_results": {"why_null": "Values of youngs_modulus_gpa, bulk_modulus_gpa and shear_modulus_gpa that aren't known to be sound are left out."}, "run_times": ["melt and quench on a learned NEP in LAMMPS, and an anneal on PET-MAD-S 1.6, of which only 4 hot melts are used here, 6 runs (97 to 104 atoms): 665 to 1,443 s each on 4 vCPUs (AMD EPYC, Intel Xeon).", "r²SCAN+rVV10 dynamics in the DFT code, for one of a quench's four stages, 16 runs (97 to 104 atoms): 2,828 to 7,747 s each on 16 vCPUs (AMD EPYC, Intel Xeon).", "r²SCAN+rVV10 relaxation, 4 runs (97 to 104 atoms): 226 to 1,083 s each on 8 vCPUs (Intel Xeon).", "r²SCAN+rVV10 elastic constants in the DFT code, with the ions' moves proposed by the learned potential PET-MAD-S 1.6, 4 runs (97 to 104 atoms): 210 to 668 s each on 16 vCPUs (AMD EPYC, Intel Xeon).", "r²SCAN optical spectrum and HSE06 levels in the DFT code, 4 runs (97 to 104 atoms): 125 to 271 s each on 16 vCPUs (AMD EPYC, Intel Xeon).", "r²SCAN response to a field in the DFT code, 4 runs (97 to 104 atoms): 680 to 2,232 s each on 16 vCPUs (AMD EPYC, Intel Xeon).", "r²SCAN+rVV10 force constants in the DFT code, along moves proposed by the learned potential PET-MAD-S 1.6, 4 runs (97 to 104 atoms): 166 to 228 s each on 16 vCPUs (AMD EPYC, Intel Xeon)."]}